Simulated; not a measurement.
{"formula": "Sr2Pb2EuCu3O8", "space_group": "P4/mmm", "property": "altermagnetism and spin splitting", "method": {"name": "r²SCAN+U (U = 3 eV on Cu)", "program": "dft", "known_error": "Its classing of a given order agreed with a second analysis for all 137 antiferromagnets in our tests, so it is as sure as the calculated order and structure."}, "notes": ["These values belong to the calculated collinear order, which may well not be the real one, and another order would have others.", "The values leave out spin–orbit coupling.", "The remaining notes are on the crystal's structure and ground state.", "r²SCAN puts Eu's filled 4f levels too high, which narrows the gap of a compound of divalent Eu or closes it, and its volume can be 5% too small. It also binds trivalent Eu too weakly, by about 0.6 eV for each Eu atom beyond its usual error, in our test against measurement.", "Beside the open 4f shell of trivalent Ce, Eu or Yb, the gap in r²SCAN+U usually opens at the 4f levels, and was 4 to 8 times too narrow in our tests on five oxides.", "r²SCAN+U can choose the wrong magnetic order, or give one to a crystal that really has none.", "Where Cu is beyond divalent, the gap and the moments can be false: r²SCAN with a U gave both to LaCuO₃, whose films are paramagnetic metals (Wang et al., arXiv:2504.07369, 2025)."], "caution": "The crystal's structure or ground state is in some doubt; see the notes after the results.", "values": {"is_altermagnet": false, "largest_spin_moment_within_a_sphere_μB": 6.03}, "structure": {"cell": {"a": 3.822, "c": 15.867}, "sites": [["Sr", "2g", 0, 0, 0.2209], ["Pb", "2h", 0.5, 0.5, 0.3868], ["Eu", "1a", 0, 0, 0], ["Cu", "1b", 0, 0, 0.5], ["Cu", "2h", 0.5, 0.5, 0.1073], ["O", "2g", 0, 0, 0.3828], ["O", "2h", 0.5, 0.5, 0.2515], ["O", "4i", 0, 0.5, 0.0948]], "relaxed_in": "r²SCAN+U (U = 3 eV on Cu)", "starting_structure": "a calculated one from the Materials Project"}, "ground_state": {"method": "r²SCAN+U", "program": "dft", "energy_above_hull_meV_per_atom": 6, "magnetic_order": "antiferromagnetic"}, "notes_on_the_results": {"notes": ["In the calculated order, Cu spins are opposed in all of the Cu2–Cu2 pairs at 3.40 Å and in all at 3.82 Å. In the calculated order, Eu spins are opposed in all of the Eu–Eu pairs at 3.82 Å and in none at 5.41 Å. An element's sites are numbered as they come in the structure. The real crystal's pattern can be another.", "It isn't an altermagnet, since a translation takes one spin's atoms to the other's, which makes the two spins' bands the same at every k-point. None of the orders that were searched is one.", "The remaining notes are on the crystal's structure and ground state.", "Its Eu has a moment of about 6 μB, which marks it as trivalent, or nearly so. The real trivalent ion has no moment in its ground state, since its orbital moment, which is left out here, cancels its spin. r²SCAN+U also puts its one empty majority-spin 4f level at or just above the Fermi level, which closes any real gap or makes it far too narrow.", "The ground state's band edges weren't searched for again with spin–orbit coupling, so its gap with that may be too wide."]}}